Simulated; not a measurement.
{"formula": "Ca3RuO6", "space_group": "R-3", "property": "electric field gradients and quadrupole couplings", "method": {"name": "r²SCAN", "program": "dft", "known_error": "In our tests on 74 crystals, none a known magnet or with a U, 83 quadrupole couplings lay typically 10% from the measured ones, but small ones can be far off, and in four salts with nearly degenerate d orbitals Fe's Mössbauer splittings were mostly 1.6 to 3 times too large."}, "notes": ["The gradients are for atoms at rest. Vzz is the tensor's principal value of largest size. A coupling is the size of eQVzz/h, for the isotope's tabulated quadrupole moment Q (Stone, IAEA, INDC(NDS)-0833, 2021). A site's number counts its element's sites in the structure's order.", "The gradients are those of the magnetic state, whose order, uneven filling of the orbitals or slight distortion can give a site a gradient or an asymmetry that the structure's symmetry forbids. Where it makes a site's atoms differ, the largest is given. An NQR line leaves out the hyperfine field of that order, which would split it.", "The remaining notes are on the crystal's structure and ground state.", "Without a U, r²SCAN can turn an insulating oxide or halide with moments into a metal.", "r²SCAN can give a metal moments that are too large, or that the real one lacks, and can choose the wrong order."], "caution": "Some of these results are doubtful; see the notes after them.", "structure": {"cell": {"a": 9.33, "c": 10.863}, "sites": [["Ca", "18f", 0.0423, 0.2693, 0.2023], ["Ru", "3a", 0, 0, 0], ["Ru", "3b", 0, 0, 0.5], ["O", "18f", 0.0265, 0.1843, 0.4032], ["O", "18f", 0.027, 0.1791, 0.8964]], "relaxed_in": "r²SCAN", "starting_structure": "a calculated one from the Open Quantum Materials Database"}, "values": {"sites": {"Ca": {"Vzz_1e21_V_per_m2": -1.91, "asymmetry": 0.15, "isotope": "43Ca", "quadrupole_coupling_size_MHz": 1.89, "highest_NQR_line_MHz": 0.403}, "Ru1": {"Vzz_1e21_V_per_m2": -2.44, "asymmetry": 0.0, "isotope": "101Ru", "quadrupole_coupling_size_MHz": 27.2, "highest_NQR_line_MHz": 8.15}, "Ru2": {"Vzz_1e21_V_per_m2": -4.82, "asymmetry": 0.0, "isotope": "101Ru", "quadrupole_coupling_size_MHz": 53.6, "highest_NQR_line_MHz": 16.1}, "O1": {"Vzz_1e21_V_per_m2": 5.03, "asymmetry": 0.4, "Vzz_axis": "towards a neighbouring Ru", "isotope": "17O", "quadrupole_coupling_size_MHz": 3.11, "highest_NQR_line_MHz": 0.906}, "O2": {"Vzz_1e21_V_per_m2": 5.15, "asymmetry": 0.11, "Vzz_axis": "towards a neighbouring Ru", "isotope": "17O", "quadrupole_coupling_size_MHz": 3.19, "highest_NQR_line_MHz": 0.954}}}, "ground_state": {"method": "r²SCAN", "program": "dft", "energy_above_hull_meV_per_atom": 10, "magnetic_order": "ferromagnetic"}, "notes_on_the_results": {"notes": ["By Löwdin's projections, O1's p orbital along the axis of Vzz holds 1.56 electrons, and the two across it 1.68 each on average; O2's p orbital along the axis of Vzz holds 1.56 electrons, and the two across it 1.69 each on average. These counts move charge from anions to cations, so they compare only between sites with like neighbours, and to about 0.03 electron. So small an imbalance says little about the gradient.", "At Ca, Ru1 and Ru2, a coarser mesh of k-points may change the gradient by up to a quarter, or by 0.04 × 10²¹ V/m² where it is small.", "The remaining notes are on the crystal's structure and ground state.", "The Ru ions lie on a symmetry axis and, by a rough count from the net moment, may have their d level partly filled. Uniform strains that split it led to no clearly lower state, but no run started from a Jahn–Teller distortion that alternates from ion to ion. So r²SCAN could have missed a gap that needs such a distortion, or an order of the orbitals or charges.", "The ground state leaves out spin–orbit coupling, which is strong on Ru, and can change or remove the moments, and with them the order and any gap."]}, "run_times": {"this_property": ["r²SCAN single point with electric field gradients, 2 runs (20 atoms, spin-polarised): 21 s (324 k-points) and 2.0 min (686 k-points) on 16 vCPUs.", "r²SCAN single point (20 atoms, 8×8×8 k-mesh, spin-polarised): 46 s on 16 vCPUs (AMD EPYC).", "Together these used 50 vCPU-minutes."]}}